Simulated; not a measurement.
{"formula": "Cu2SiSe2.25S0.75", "space_group": "Cc", "property": "random alloy", "of": {"alloy": "Cu2Si(Se1-xSx)3", "x": 0.25}, "method": {"name": "r²SCAN on a special quasirandom cell of 96 atoms, at 0 K and without the entropy of mixing; the gap is HSE06's without spin–orbit coupling, self-consistent on one k-point, plus what a dense mesh adds in the end members, and with degenerate band edges averaged", "program": "The DFT code, and icet 4.0 for the arrangement", "known_error": "In our tests on 80 compounds of Cu or Ag, HSE06 missed the measured gap by 0.35 eV on average, and was usually too narrow; in 15 alloys, mostly of tetrahedral semiconductors, its bowing was 0.2 eV off on average."}, "notes": ["The gap with spin–orbit coupling is HSE06's, less the 0.02 eV that the coupling takes from the end members' gaps in r²SCAN, in proportion.", "The distances are means over each shared site's 4 nearest atoms.", "S is spread evenly over 3 kinds of site, though real atoms may prefer one.", "The formation energy is relative to fcc Cu, diamond Si, trigonal Se and orthorhombic S₈.", "Coordinates of k are in the reciprocal axes of the conventional cell."], "values": {"band_gap_eV": 1.62, "band_gap_with_spin_orbit_eV": 1.6, "gap_type": "direct", "valence_top_at": "Γ", "conduction_bottom_at": "Γ", "gaps_to_the_conduction_edge_at_other_points_eV": {"zone-boundary point k = (0, 1, 0)": 1.91}, "bowing_at_this_x_eV": 0.23, "end_members_gaps_in_this_structure_eV": {"Cu2SiSe3": 1.4, "Cu2SiS3": 2.46}, "mixing_energy_meV_per_atom": 6.2, "interaction_parameter_eV_per_shared_site": 0.067, "formation_energy_eV_per_atom": -0.397, "density_g_per_cm3": 4.99, "volume_Å3_per_atom": 19.81, "volume_above_vegards_law_percent": -0.1, "mean_nearest_neighbour_distances_Å": {"Cu–Se": 2.41, "Cu–S": 2.28, "Si–Se": 2.32, "Si–S": 2.2}}, "structure": {"cell": {"a": 6.585, "b": 11.567, "c": 6.58, "beta": 108.45}, "sites": [["Cu", "4a", 0, 0.0871, 0], ["Cu", "4a", 0.0063, 0.2545, 0.4993], ["Si", "4a", 0.0252, 0.4153, 0.0219], [{"Se": 0.75, "S": 0.25}, "4a", 0.3801, 0.4155, 0.1204], [{"Se": 0.75, "S": 0.25}, "4a", 0.3875, 0.0781, 0.1431], [{"Se": 0.75, "S": 0.25}, "4a", 0.3858, 0.2408, 0.6226]], "relaxed_in": "r²SCAN", "starting_structure": "one between the relaxed Cu2SiSe3 and Cu2SiS3, both begun in the structure of Cu2SiSe3, which is a calculated one from the Materials Project"}, "ground_state": {"method": "r²SCAN", "program": "dft", "energy_above_hull_meV_per_atom": 23}, "notes_on_the_results": {"notes": ["Among measured and predicted phases the hull is of Cu3SiSe4 (I-42m), Cu2SiSeS2 (Cc), SiSe2 (P2_1/c) and Cu4Si (P2_13), and lies 17 meV per atom below the end members in this structure, from which the mixing energy is taken.", "The structure is the supercell's average, in Cu2SiSe3's symmetry, and the atoms lie up to 0.21 Å from its sites. A learned potential took the relaxation's first steps, and DFT finished it.", "The SiSe₂ on the hull lies 9 meV per atom below a measured form, which is in space group Ibam (COD 2107125)."]}, "run_times": {"this_property": ["r²SCAN single point, 3 runs (12 atoms): from 42 s (180 k-points) to 62 s (192 k-points) on 4 vCPUs (Intel Xeon), summing to 2.5 min.", "r²SCAN relaxation (12 atoms, 80 k-points, 4 steps): 22 s on 4 vCPUs (AMD EPYC 9R45).", "r²SCAN single point with band energies, 2 runs (12 atoms, 96 k-points): 18 s (bands at 5 k-points) and 78 s (bands at 150 k-points) on 4 vCPUs.", "The learned potential PET-MAD, first guess at the structure, which DFT may not use (12 atoms): 15 s on 4 vCPUs (Intel Xeon).", "r²SCAN single point, 4 runs (12 atoms): from 15 s to 31 s (both of those: 64 k-points) on 4 vCPUs (AMD EPYC), summing to 89 s.", "r²SCAN relaxation (12 atoms, 45 k-points, 5 steps): 20 s on 4 vCPUs (AMD EPYC).", "r²SCAN relaxation (96 atoms, 2×2×2 k-mesh, 4 steps): 2.0 min on 16 vCPUs (AMD EPYC).", "r²SCAN single point with band energies, 2 runs: 12 s (12 atoms, 45 k-points, bands at 118 k-points) and 53 s (96 atoms, 1 k-point, bands at 4 k-points) on 16 vCPUs (AMD EPYC).", "r²SCAN single point with band energies, 3 runs (12 atoms): from 7 s (8 k-points, bands at 5 k-points) to 15 s (45 k-points, bands at 22 k-points) on 4 vCPUs (AMD EPYC), summing to 33 s.", "The learned potential PET-MAD, relaxations of the shaken end members, with the choice of their supercell (96 atoms): 79 s on 4 vCPUs (AMD EPYC).", "HSE06 single point with band energies, 4 runs (12 atoms, bands at 5 k-points): from 21 s (8 k-points) to 61 s (4×4×4 k-mesh) on 16 vCPUs (AMD EPYC), summing to 2.5 min.", "icet and the learned potential PET-MAD, search for a special quasirandom structure, and its relaxation to start DFT from (96 atoms): 1.7 min on 4 vCPUs (AMD EPYC).", "r²SCAN+SOC single point with band energies, 2 runs (12 atoms, 8 k-points, bands at 5 k-points): 20 to 34 s each on 4 vCPUs (AMD EPYC).", "HSE06 single point with unfolded bands (96 atoms, 1 k-point, bands at 3 k-points): 27 min on 32 vCPUs (AMD EPYC).", "Together these used 17 vCPU-hours.", "Its runs, timed or not, include those on its pure end members."]}}